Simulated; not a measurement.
{"formula": "C9H9NO3S", "space_group": "P-1", "property": "band gap", "method": {"name": "HSE06, without phonons or spin–orbit coupling, but for the values that name the coupling", "program": "dft", "known_error": ""}, "notes": ["HSE06's band edges were sought on its k-mesh, at points where the ground state's bands lie at or near their edges, and where its own levels pointed to a narrower gap. So a place that symmetry doesn't fix is usually taken from those bands, and is only rough.", "Coordinates of k are in the reciprocal axes of the conventional cell."], "structure": {"cell": {"a": 7.27, "b": 8.4, "c": 8.632, "alpha": 67.74, "beta": 69.79, "gamma": 65.26}, "sites": [["C", "2i", 0.1704, 0.2425, 0.4262], ["C", "2i", 0.1951, 0.9964, 0.1126], ["C", "2i", 0.201, 0.4162, 0.2937], ["C", "2i", 0.2374, 0.4303, 0.1115], ["C", "2i", 0.2455, 0.2906, 0.0534], ["C", "2i", 0.2638, 0.5908, 0.9905], ["C", "2i", 0.2758, 0.3181, 0.8773], ["C", "2i", 0.2937, 0.6174, 0.8171], ["C", "2i", 0.2996, 0.4796, 0.7611], ["H", "2i", 0.0066, 0.2538, 0.4604], ["H", "2i", 0.0602, 0.0666, 0.0548], ["H", "2i", 0.1678, 0.8844, 0.2234], ["H", "2i", 0.2214, 0.2173, 0.5407], ["H", "2i", 0.2623, 0.6931, 0.0388], ["H", "2i", 0.2828, 0.2125, 0.8308], ["H", "2i", 0.3313, 0.9422, 0.0185], ["H", "2i", 0.3144, 0.7422, 0.7257], ["H", "2i", 0.3242, 0.4973, 0.625], ["O", "2i", 0.1901, 0.5383, 0.3436], ["O", "2i", 0.2522, 0.8943, 0.4528], ["O", "2i", 0.4697, 0.9682, 0.6993], ["N", "2i", 0.221, 0.1269, 0.1698], ["S", "2i", 0.3127, 0.0509, 0.3458]], "relaxed_in": "r²SCAN+rVV10", "starting_structure": "a measured one from the Crystallography Open Database"}, "values": {"band_gap_eV": 3.43, "gap_type": "indirect, but nearly direct", "valence_top_at": "zone-boundary point k = (0.5, 0.5, 0)", "conduction_bottom_at": "zone-boundary point k = (0.5, 0, 0)", "least_direct_gap_eV": 3.45, "least_direct_gap_at": "near k = (0.51, 0.3, 0.03)", "band_gap_with_spin_orbit_eV": 3.43}, "ground_state": {"method": "r²SCAN+rVV10", "program": "dft", "energy_above_hull_meV_per_atom": 250, "band_gap_eV": 2.63, "magnetic_order": "none"}, "notes_on_the_results": {"notes": ["Spin–orbit coupling doesn't change the gap in r²SCAN on this structure, and so is taken not to change HSE06's.", "The remaining notes are on the crystal's structure and ground state.", "Its volume ends 6% smaller than in the measured structure from which it began. The calculation leaves out thermal and zero-point expansion."]}, "run_times": {"this_property": ["HSE06 single point with band energies (46 atoms, 24 k-points, bands at 5 k-points): 26 s on 32 vCPUs (Intel Xeon).", "r²SCAN single point, 2 runs (46 atoms): 4 s (24 k-points) and 9 s (100 k-points) on 16 vCPUs (AMD EPYC).", "r²SCAN single point with band energies, 2 runs (46 atoms, 24 k-points): 9 s (bands at 44 k-points) and 20 s (bands at 126 k-points) on 16 vCPUs (AMD EPYC).", "r²SCAN+SOC single point with band energies (46 atoms, 24 k-points, with a search for the band edges over many further k-points): 15 s on 16 vCPUs (AMD EPYC).", "Together these used 29 vCPU-minutes.", "Of these, the runs added for a study of the band edges with spin–orbit coupling (methods run: r²SCAN, r²SCAN+SOC) used 15 vCPU-minutes.", "A calculation may also rest on runs that weren't added for it."]}}